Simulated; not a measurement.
{"formula": "NaNpTaO6", "space_group": "P-31c", "property": "relaxed structure and formation energy", "method": {"name": "r²SCAN", "program": "dft", "known_error": "On compounds of Pa to Cm in our tests, with or without rVV10, it missed over 50 measured formation enthalpies by 0.07 to 0.08 eV per atom and 147 volumes by 2.2% on average."}, "notes": ["A learned potential took the relaxation's first steps, and DFT finished it. No distortion of lower symmetry was looked for, except any that an order of spins or orbitals brings, so the crystal may be unstable against one.", "The values with spin–orbit coupling rest on a further run, with no atom moved and the spins started along c. All the others leave it out. With Pa to Cm we haven't tested the coupling's effect on the formation energy against measurement, and it can differ much between functionals and between programs.", "The hull is built from a list of measured and predicted phases of these elements, in the same method. Most of those were relaxed by a learned potential and then loosely by DFT, which in a few left the potential's cell as it was.", "In our tests the cohesive energies of 22 transition metals missed by 0.4 eV per atom on average, and a compound carries its elements' errors in proportion.", "In our tests the cohesive energies of Th to Cm missed by up to 1 eV per atom.", "The formation energy is relative to bcc Na, α-Np, bcc Ta and O₂ molecules.", "Our list of phases has no other structure of this formula, so none was compared.", "A partly filled 5f shell has several states in r²SCAN, and a calculation can end in one that is up to 0.1 eV per atom above the lowest, with another gap and another ranking of the magnetic orders.", "The moments on neptunium are the spins alone, without the orbital moment, which opposes the spin and is usually as large or larger. The real moments on neptunium, and their order, may be quite different, or they may vanish.", "Neptunium has no stable isotope, so this crystal is radioactive.", "With spin–orbit coupling a gap in r²SCAN is usually too narrow, so it needn't be nearer the real one than the gap without.", "r²SCAN can choose the wrong magnetic order, or give one to a crystal that really has none."], "caution": "Some of these results are doubtful; see the notes after them.", "values": {"formation_energy_eV_per_atom": -2.865, "energy_above_hull_meV_per_atom": 81, "cohesive_energy_eV_per_atom": 6.25, "band_gap_eV": 1.93, "gap_is_direct": false, "least_direct_gap_eV": 1.95, "density_g_per_cm3": 6.93, "volume_Å3_per_atom": 14.3, "magnetic_order": "ferromagnetic", "kind_of_order_is_decided_in_this_method": false, "net_moment_μB_per_formula_unit": 1.0, "formation_energy_with_spin_orbit_eV_per_atom": -2.895, "band_gap_with_spin_orbit_eV": 1.7, "dimensions_of_bonding": 3, "is_polar": false, "nearest_neighbours_Å": {"Ta–O": 1.99, "Np–O": 2.07, "Na–O": 2.49}, "neighbours": {"Na": "6 O at 2.49 Å [NaO₆ octahedron]", "Np": "6 O at 2.07 Å [NpO₆ octahedron, angles 76 to 96°]", "Ta": "6 O at 1.99 Å [TaO₆ octahedron, angles 79 to 94°]", "O": "1 Ta at 1.99 Å, 1 Np at 2.07 Å and 1 Na at 2.49 Å"}, "shortest_distances_of_other_pairs_Å": {"Np–Ta": 3.17}, "lowest_mixture_of_other_formulas": [{"formula": "Na2Np2O7", "space_group": "C2/m", "share_of_atoms": 0.489, "formation_energy_eV_per_atom": -2.841, "structure_is_by_analogy": true}, {"formula": "NpTa3O10", "space_group": "Fddd", "share_of_atoms": 0.311, "formation_energy_eV_per_atom": -3.186, "structure_is_by_analogy": true}, {"formula": "Na2Ta4O11", "space_group": "R-3c", "share_of_atoms": 0.189, "formation_energy_eV_per_atom": -2.994, "structure_is_from": "the Materials Project"}, {"formula": "O2", "space_group": "C2/m", "share_of_atoms": 0.011, "formation_energy_eV_per_atom": -0.028, "structure_is_from": "the Materials Project"}], "energy_above_that_mixture_meV_per_atom": 81}, "structure": {"cell": {"a": 5.49, "c": 9.861}, "sites": [["Na", "2b", 0, 0, 0], ["Np", "2c", "1/3", "2/3", 0.25], ["Ta", "2d", "2/3", "1/3", 0.25], ["O", "12i", 0.0098, 0.378, 0.6428]], "relaxed_in": "r²SCAN", "before_relaxation": {"source": "a calculated one from the Alexandria database", "space_group": "P-31c", "cell": {"a": 5.53, "c": 10.212}, "sites": [["Na", "2b", 0, 0, 0], ["Np", "2c", "1/3", "2/3", 0.25], ["Ta", "2d", "2/3", "1/3", 0.25], ["O", "12i", 0.0091, 0.3789, 0.6451]]}}, "notes_on_the_results": {"notes": ["Another state ties with parallel spins, which are shown by convention.", "The lowest orders that were compared lie within 1 meV per magnetic atom of each other, so in this method the crystal would order only below about 10 K, if at all, unless other pairs of spins couple more strongly.", "Through its 6 O, Na shares corners with 6 Np and 6 Ta. Through its 6 O, Np shares edges with 3 Ta, and corners with 6 Na. Through its 6 O, Ta shares edges with 3 Np, and corners with 6 Na.", "The magnetic order is undecided, since the lowest states are too close to rank with confidence.", "The band gap is indirect, from Γ to M. Both edges of the gap belong to the majority spin. The least direct gap within one spin lies at M. r²SCAN puts the filled 5f levels of neptunium too high and the empty ones too low, so the real gap may be much wider than r²SCAN's, as it was by 1.5 to 2 eV in our tests of three dioxides."]}, "run_times": {"relaxation_and_ground_state": ["The learned potential PET-OMat, first guess at the structure, which DFT may not use (18 atoms): 13 s on 4 vCPUs (AMD EPYC).", "r²SCAN single point, 5 runs: from 10 s (18 atoms, 32 k-points, light settings) to 54 s (18 atoms, 48 k-points, spin-polarised) on 4 vCPUs (Intel Xeon), summing to 2.5 min.", "r²SCAN single point, 12 runs (spin-polarised): from 9 s to 2.2 min (both of those: 36 atoms, 16 k-points, light settings) on 16 vCPUs, summing to 8.8 min.", "r²SCAN relaxation (18 atoms, 48 k-points, spin-polarised, 6 steps): 2.4 min on 16 vCPUs (Intel Xeon).", "r²SCAN single point with band energies, 2 runs (18 atoms, 192 k-points, spin-polarised): 28 s (bands at 18 k-points) and 45 s (bands at 53 k-points) on 16 vCPUs (Intel Xeon).", "r²SCAN single point with band energies (18 atoms, 32 k-points, bands at 12 k-points, spin-polarised): 40 s on 4 vCPUs (Intel Xeon).", "r²SCAN+SOC single point with band energies, 2 runs (18 atoms, 32 k-points): 1.8 min (bands at 12 k-points) and 5.0 min (with a search for the band edges over many further k-points) on 16 vCPUs (Intel Xeon).", "Together these used 5.3 vCPU-hours."]}}